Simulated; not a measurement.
{"formula": "LaYPt2", "space_group": "Amm2", "property": "electric field gradients and quadrupole couplings", "method": {"name": "r²SCAN", "program": "dft", "known_error": "These runs use's own PAW data, which differ from the ground state's."}, "notes": ["The gradients are for atoms at rest. Vzz is the tensor's principal value of largest size. A coupling is the size of eQVzz/h, for the isotope's tabulated quadrupole moment Q (Stone, IAEA, INDC(NDS)-0833, 2021). A site's number counts its element's sites in the structure's order.", "Spin–orbit coupling is left out, which can move the gradients at and beside Pt. In our tests it moved some heavy elements' by next to nothing, and Bi's in Bi₂Se₃ by over half."], "caution": "Some of these results are doubtful; see the notes after them.", "values": {"sites": {"La": {"Vzz_1e21_V_per_m2": -2.36, "asymmetry": 0.0, "isotope": "139La", "quadrupole_coupling_size_MHz": 11.7, "highest_NQR_line_MHz": 2.52}, "Y": {"Vzz_1e21_V_per_m2": 1.34, "asymmetry": 0.81}, "Pt1": {"Vzz_1e21_V_per_m2": -23.0, "asymmetry": 0.22, "Vzz_axis": "along a"}, "Pt2": {"Vzz_1e21_V_per_m2": 20.1, "asymmetry": 0.64, "Vzz_axis": "along b"}}}, "structure": {"cell": {"a": 4.532, "b": 3.87, "c": 10.802}, "sites": [["La", "2a", 0, 0, 0], ["Y", "2b", 0.5, 0, 0.2737], ["Pt", "2a", 0, 0, 0.7284], ["Pt", "2b", 0.5, 0, 0.5513]], "relaxed_in": "r²SCAN", "starting_structure": "a calculated one from the Alexandria database"}, "ground_state": {"method": "r²SCAN", "program": "dft", "energy_above_hull_meV_per_atom": 21, "magnetic_order": "none"}, "notes_on_the_results": {"notes": ["By Löwdin's projections in the DFT code, Pt1's d orbitals hold 9.06 electrons, and dxy + dx²−y² − (dxz + dyz)/2 − dz² is +0.01, with z along the axis of Vzz; Pt2's d orbitals hold 9.04 electrons, and dxy + dx²−y² − (dxz + dyz)/2 − dz² is −0.03, with z along the axis of Vzz. These counts move charge from anions to cations, so they compare only between sites with like neighbours, and to about 0.03 electron. A positive imbalance makes Vzz more positive, but uneven p orbitals, which aren't counted, often outweigh it.", "The gradient at Pt1 and Pt2 is what is left of large parts that cancel.", "At La and Y, a coarser mesh of k-points may change the gradient by up to a quarter, or by 0.04 × 10²¹ V/m² where it is small.", "We haven't compared a gradient at Pt1 and Pt2 with measurement, so the known error doesn't cover it.", "Where the asymmetry is near 1, Vzz's sign and axis say little."]}, "run_times": {"this_property": ["r²SCAN single point with electric field gradients (4 atoms, 10,584 k-points): 52 s on 16 vCPUs (Intel Xeon).", "r²SCAN single point with electric field gradients on a coarser k-mesh as a check (4 atoms, 4,224 k-points): 90 s on 4 vCPUs (Intel Xeon).", "r²SCAN single point (4 atoms, 2,160 k-points): 53 s on 4 vCPUs (AMD EPYC).", "Together these used 23 vCPU-minutes."]}}